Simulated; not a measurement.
{"formula": "Ba2SnO4", "space_group": "I4/mmm", "property": "point defect", "of": {"defect": "Sb on Sn's site"}, "method": {"name": "r²SCAN supercell at one k-point, searched from several starting structures in PBEsol, relaxed in VASP, given its energies by single points in our DFT code, corrected for its size, and set against HSE06's band edges", "program": "VASP 6.6.1 for the supercells' structures, with our DFT code for their energies, our DFT code for the band edges and the permittivity, and pydefect 0.10.1 for the correction", "known_error": "Twenty donors' levels were 0.15 eV from measured ones on average, but the seven deeper than 0.1 eV were 0.4 off and the worst 1.4; formation energies were 0.5 eV off for Schottky and Frenkel pairs, nearly all in halides, and a like calculation of neutral oxygen vacancies was 0.8 eV off. All those tests but the oxygen vacancies' had VASP's energies for the supercells, and not our DFT code's. The cells weren't relaxed again in our DFT code, which would usually change the energies only slightly."}, "notes": ["Charges from +1 to −1 were calculated, in a supercell of 63 atoms whose images lie 11.1 Å apart. There, at one k-point, VASP relaxed eight defect structures with PBEsol, and then, with r²SCAN, the best at each charge that the defect held. A relaxation stops, often at its first step in the second functional, once it is predicted to gain under 4 meV more in the first or 8 meV in the second, and that gain is counted. One that runs out of steps may have up to 50 meV left. The size correction (after Kumagai and Oba) uses a static permittivity of 12.9 to 19.6 by axis.", "The remaining notes are on the crystal's structure and ground state.", "The gap in r²SCAN is typically 20 to 30% too narrow, by our tests."], "caution": "Some of these results are doubtful; see the notes after them.", "structure": {"cell": {"a": 4.159, "c": 13.311}, "sites": [["Ba", "4e", 0, 0, 0.3538], ["Sn", "2a", 0, 0, 0], ["O", "4c", 0, 0.5, 0], ["O", "4e", 0, 0, 0.1552]], "relaxed_in": "r²SCAN", "starting_structure": "a measured one from the Crystallography Open Database"}, "values": {"host_band_gap_eV": 4.37, "stable_charges": null, "transition_levels": [{"charges": "+1/0", "above_valence_band_eV": null, "below_conduction_band_eV": null}, {"charges": "0/-1", "above_valence_band_eV": null, "below_conduction_band_eV": null}], "formation_energy_with_fermi_level_at_valence_band_top_eV": {"+1": -3.03, "0": null, "-1": 4.97}, "formation_energy_with_fermi_level_in_mid_gap_eV": -0.84, "growth_for_these_energies": {"favours_the_defect": "most", "chemical_potentials_from_elements_at_0_K_eV": {"Sb": -0.69, "Sn": -1.61}, "in_equilibrium_with": ["solid Ba₅Sb₂O₁₀ (structure by analogy)", "solid Ba₃Sb₂O₆ from the Materials Project"]}, "unpaired_electrons": {"+1": 0, "0": 1, "-1": 0}}, "ground_state": {"method": "r²SCAN", "program": "our DFT code", "energy_above_hull_meV_per_atom": 0, "magnetic_order": "none"}, "notes_on_the_results": {"notes": ["Aligned by the mean electrostatic potential, HSE06's valence-band top lies 0.77 eV below r²SCAN's, and its conduction-band bottom 0.16 eV above r²SCAN's, whose gap is 3.44 eV with the supercell's settings. These values leave out spin–orbit coupling, which hardly changes the ground state's gap. Unless it is said below, a deep level stays put while those edges move, so its depth changes by that edge's shift.", "The formation energies and levels are from single points in our DFT code with r²SCAN, at the same k-point, on the structures that VASP relaxed: the perfect cell's and the defect's at charges of +1, 0 and −1, and also as the trapped electron distorts it. The elements' energies are our DFT code's too, as the chemical potentials are. The structures, the spins, the orbitals that decide which states count and the relaxation that follows a capture are VASP's. So are r²SCAN's own gap and band edges above.", "The charges' crossing (+1/−1) lies 4.00 eV above the valence-band top.", "At a charge of +1, it has 6 O at 1.99 to 2.02 Å, where Sn had 6 O at 2.08 Å. At a charge of −1, it has 6 O at 2.16 to 2.25 Å, where Sn had 6 O at 2.08 Å. At a charge of 0 the defect has the localised electron. 26% of its orbital is on one Sb, with 20% in all on two O nearby. The Sb's 6 bonds to O, of 1.99 to 2.02 Å, lengthen by between 0.07 and 0.11 Å.", "The following capture's numbers are only for information, and aren't settled, since the energy of one of its two charges isn't. At a charge of 0 the defect can capture a hole from the valence-band top, which frees 3.71 eV. The atoms then move, by 1.2 amu^½ Å in mass-weighted distance, and give 0.99 eV to phonons, so the emission peaks at 2.72 eV. Of that relaxation, 0.33 eV is the correction for the cell's size, mostly for the ions' polarisation beyond it. The motion and its forces are only those within the cell. By the forces that set off that motion, the phonons' mean energy is 73 meV, and so the Huang–Rhys factor is 14. That makes the band 0.63 eV wide at half its height in the cold, and 0.67 eV at 300 K. The two states' parabolas cross 1.9 eV up, which is the classical barrier to capture without light. Any error in HSE06's gap passes into these energies.", "At a charge of 0 the electron is loosely trapped. In our tests such ones came out up to 1.1 eV deeper than in HSE06, so that charge's energy and levels aren't settled.", "These numbers aren't settled, and are only for information. The charges that came out stable are +1, 0 and −1. With the Fermi level at the valence-band top, the formation energy came out at 0.69 eV at a charge of 0. A localised carrier's energy is from an orbital of the distorted cell without it, and moves with its band edge from r²SCAN to HSE06. Counted from the valence-band top, the runs put the level (+1/0) at 3.71 eV and the level (0/−1) at 4.28 eV.", "O₂ is taken as no richer than at 1000 K and 1 bar, and all else is at 0 K. With the Fermi level less than 3.03 eV above the valence-band top its energy is below zero, so it would form until it had pushed the Fermi level back.", "Only the nearest neighbours are listed, so longer bonds may be left out. HSE06 often makes so wide a gap too narrow, by a few tenths of an eV or, in the widest, by over 2 eV, so levels may lie further from one edge or both than is given, and one just inside the true gap may be missed. The edges' error also passes into the formation energies of charged states, and of those with a shallow or localised carrier."]}, "run_times": {"this_property": ["Our DFT code, r²SCAN single point, 6 runs: from 4 s (7 atoms, 72 k-points) to 3.1 min (63 atoms, 1 k-point, spin-polarised) on 4 vCPUs (Intel Xeon), summing to 7.5 min.", "Our DFT code, HSE06 single point with band energies (7 atoms, 75 k-points, bands at 4 k-points): 42 s on 16 vCPUs (Intel Xeon).", "Our DFT code, r²SCAN single point with band energies, 2 runs (7 atoms, 147 k-points): 4 s (bands at 4 k-points) and 10 s (bands at 19 k-points) on 4 vCPUs (Intel Xeon).", "Our DFT code, r²SCAN DFPT Γ-point phonons, permittivity and Born charges with their ground state (7 atoms, 72 k-points, 72-point k-mesh for the field's response in a reduced basis): 4.4 min on 4 vCPUs (Intel Xeon).", "pydefect, finite-size charge corrections, 13 runs: 2 to 10 s each on 4 vCPUs (AMD EPYC), summing to 39 s.", "Its runs, timed or not, include those on the perfect crystal, and any on an element, but not those behind its hull of competing phases."]}}